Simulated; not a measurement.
{"property": "capture of carriers at a defect's level", "host": "wurtzite AlN", "formula": "AlN", "space_group": "P6_3mc", "defect": "Hf on a site of Al next to O on a site of N", "symbol": "Hf_Al–O_N", "level": "(-1/-2)", "method": "Every value is calculated by DFT, and not measured, in our plane-wave PAW DFT code. Each is under its method's name: the screened hybrid HSE06; DD-r²SCAN, which is r²SCAN with a share of 1/ε∞ = 0.236 of unscreened exact exchange; the middle-range hybrid HISS; or plain r²SCAN, whose gap is too narrow. The cell has 160 sites, on r²SCAN's lattice, with one mean-value k-point and smooth cutoffs centred on 510 eV (HSE06 and HISS) and 540 eV (DD-r²SCAN and r²SCAN). Each charge's start came from a search of many sites, shapes and spins in r²SCAN and HSE06, on an earlier build. HSE06 relaxed those starts. To find two states that a downhill path joins, one charge's structure is then given the other charge and relaxed. Each method relaxed both states at those spins, and followed each along the line through the minima, with closed shells kept unpolarised. Lower electronic states were searched for at both minima's structures, and not at the other points. The points take a looser SCF tolerance than the default, which moved a test's energy by under 0.2 meV. Where the carrier leaves its orbital on the defect, the difference of the two curves is extended as a straight line. Levels have Kumagai and Oba's correction (Phys. Rev. B 89, 195205), and count from that method's own band edges. The ions beyond the cell are added, as a second vibration that a point charge displaces, to the relaxation energies, Huang–Rhys factors, light, barriers and cross-sections. Cross-sections follow Alkauskas, Yan and Van de Walle (Phys. Rev. B 90, 075202), on each method's anharmonic curves. All take HSE06's electron–phonon coupling with the bands within 26 meV of the edge, uncorrected for the cell's charge, and a point charge's Sommerfeld factor at HSE06's harmonic mean mass. That analysis is by our own code. There is no spin–orbit coupling, dispersion term, vibrational entropy or narrowing of the gap by vibrations.", "lab_check": {"result": "This kind missed most of the marks that were set before it was compared with measurements. Only its levels passed. The figures are HSE06's, mostly for Si, Ge and GaN, and no gate oxide or silicon nitride was checked.", "levels": "Passed in HSE06 and DD-r²SCAN, and missed in the other two. 55 of 57 were found, and missed by 0.13 eV on average (10% of the gap), and by up to 0.67. DD-r²SCAN's missed by 0.13, HISS's by 0.18 and r²SCAN's by 0.28. Differences within a host missed by 0.14 eV, which is 90% of their mean size, though those over 0.2 eV had the right sign in 93% of pairs. The only three in oxides (Ga₂O₃ and ZnO) were all about 0.4 eV too shallow (34 to 71% of their depth). HSE06's gaps of GaN and AlN are 8% too narrow, and the other hybrids' 5 to 16% too wide. Oxides' gaps may be further off.", "relaxation_energies": "Missed. 20 were too large by 0.17 eV on average (53% of the measured mean), as an offset and not a factor, and the other hybrids' were larger still. In GaN about 0.07 eV of that comes from how the measured ones are defined. Changes within a host were good to 28%, and those over 0.1 eV had the right sign in 96% of pairs. Ten phonon energies were 37% too low, largely as they leave out the ions beyond the cell.", "light": "Missed. All 16 energies were too low, by 0.45 eV on average (17%; DD-r²SCAN's missed by 12% and HISS's by 11%) and by up to 1.3 in ZnO, though changes over 0.2 eV within a host all had the right sign. Ten widths in GaN were within 11% on average, but their order was unreliable.", "cross_sections": "Missed badly. 30 of 44 got a value. The 16 that release under three times their relaxation energy were off by a median factor of 10, and by up to 10⁵. The other 14 were off by a median factor of about 6,000, and by up to 10¹⁰ or more, nearly all too low, as were all 7 at attractive centres.", "barriers": "Missed. The cross-sections' own had a value for only 11, which missed by 0.02 eV on average, or as much as their size. Of the 16 classical barriers on the curves, 8 were under 0.1 eV, and the rest were 0.12 to 2.3 eV. So a high barrier or a small cross-section here doesn't show that the real capture is slow."}, "known_error": "A random sample, of 69 levels of 25 defects, was repeated in HSE06 in a cell about twice as large, at one k-point. In gaps over 2 eV the levels moved by 0.3% of the gap on average, the relaxation energies by 1.5% of their mean and the barriers by 5% of theirs. In narrower gaps those were 1.3%, 7% and 27%, the last mostly in a few cases. Cross-sections typically moved under twofold, but at worst by over 10⁵ (in Ge). By the later, fuller set of those repeats, about one in nine distances between the minima, and one in seven Huang–Rhys factors, moved by 10% or more. Searching 26 crossings in all coordinates changed their barriers by about 20% of their mean, and lowered 5 by over 0.1 eV. In a small cell, VASP's HSE06 repeated 172 sums of the two relaxation energies to 0.3% of their mean in the wider gaps, and to 0.5% in the narrower. In one more it ended in another electronic state, and was 55% higher. A barrier that rests on an extended curve is rough. Searching 61 defects again, with three times the random moves, found a lower state at 7 of their 183 stable charges (4%).", "definitions": "Q is the mass-weighted distance along the straight line from the higher charge's minimum (x = 0) to the lower's (x = 1). A charge's relaxation energy is its energy at the other's structure above its own minimum. Its phonon energy is from the cell's curvature along Q about that minimum, and its Huang–Rhys factor counts the phonons in its relaxation. A barrier on the curves is the least classical energy at which the two states meet, with the carrier at its band's edge. Tunnelling or a crossing off the line can make a real activation energy far lower, and a repulsive centre's field adds to it. Marcus's is (released − λ)²/4λ, for the mean relaxation energy λ, where the two are within twofold. A capture is inverted if it releases more than the final charge's relaxation energy. Light's energies are vertical ones, between the level and that band's edge. They're given where they lie in the gap and both charges keep the carrier on the defect, and don't show that it glows. A width is at half height, for a Gaussian. It takes one vibration along the line for all those in the cell, and so is narrower than they would give wherever soft and stiff ones both take part. A cross-section is for direct capture by many phonons alone, into one final structure, and is the coefficient over √(3kT/m), with the density-of-states mass. It leaves out capture through excited or hydrogen-like states, other vibrations, Auger capture and light, so a real one can be far larger. The carrier is taken to be in its band, though many oxides trap holes by themselves. A host's atom between the sites, with an empty site beside it, has sometimes just swung aside by about 1 Å, with its bonds whole. A small v is a vacancy.", "notes_with_values_in_HSE06_unless_they_name_another_method": ["Some of these results are doubtful; see the notes after them."], "band_gap_eV": {"HSE06": 5.59, "DD-r²SCAN": 6.65, "HISS": 6.62, "r²SCAN": 4.91}, "level_above_valence_band_eV": {"HSE06": 5.15, "DD-r²SCAN": 5.8, "HISS": 5.8, "r²SCAN": 4.63}, "distance_between_the_minima_u½Å": {"HSE06": 2.51, "DD-r²SCAN": 2.76, "HISS": 3.01, "r²SCAN": 2.48}, "longest_move_of_an_atom_Å": {"HSE06": 0.29, "DD-r²SCAN": 0.32, "HISS": 0.36, "r²SCAN": 0.28}, "part_of_each_relaxation_energy_from_ions_beyond_the_cell_eV": 0.2, "states": [{"charge": -1, "net_spin_μB": 1, "structure_in_HSE06": "One Hf lies on a 4-fold site of Al, with 1 O at 2.06 Å and 3 N at 2.08 to 2.15 Å. One O lies between the sites, with 2 Al at 1.75 to 1.79 Å and 1 Hf at 2.06 Å. A 4-fold site of N is empty, 1.68 Å from the Hf and 1.23 Å from the O. Those two atoms are 2.06 Å apart.", "relaxation_energy_eV": {"HSE06": 0.87, "DD-r²SCAN": 0.93, "HISS": 0.98, "r²SCAN": 0.85}, "phonon_energy_meV": {"HSE06": 28, "DD-r²SCAN": 26, "HISS": 25, "r²SCAN": 28}, "Huang_Rhys_factor": {"HSE06": 26.0, "DD-r²SCAN": 29.0, "HISS": 32.0, "r²SCAN": 25.0}}, {"charge": -2, "net_spin_μB": 0, "structure_in_HSE06": "One Hf lies on a 4-fold site of Al, with 1 O at 2.09 Å and 3 N at 2.12 to 2.15 Å. One O lies between the sites, with 3 Al at 1.78 to 1.99 Å, 1 Hf at 2.09 Å and 1 N at 2.31 Å. A 4-fold site of N is empty, 1.64 Å from the Hf and 1.51 Å from the O. Those two atoms are 2.09 Å apart.", "relaxation_energy_eV": {"HSE06": 0.93, "DD-r²SCAN": 1.02, "HISS": 1.08, "r²SCAN": 0.91}, "phonon_energy_meV": {"HSE06": 38, "DD-r²SCAN": 37, "HISS": 37, "r²SCAN": 38}, "Huang_Rhys_factor": {"HSE06": 21.0, "DD-r²SCAN": 24.0, "HISS": 26.0, "r²SCAN": 21.0}}], "electron_capture": {"reaction": "Hf_Al–O_N(-1) + e⁻ → Hf_Al–O_N(-2)", "centre": "repulsive", "energy_released_eV": {"HSE06": 0.44, "DD-r²SCAN": 0.84, "HISS": 0.82, "r²SCAN": 0.27}, "barrier_on_the_curves_eV": {"HSE06": 0.07, "DD-r²SCAN": 0.01, "HISS": 0.02}, "Marcus's_barrier_eV": {"HSE06": 0.06, "DD-r²SCAN": 0.0, "HISS": 0.01, "r²SCAN": 0.1}, "absorbed_light_that_frees_the_carrier_eV": {"HSE06": 1.32, "DD-r²SCAN": 1.77, "HISS": 1.8, "r²SCAN": 1.12}, "direct_multiphonon_cross_section_at_300_K_cm²": {"HSE06": 4e-19, "DD-r²SCAN": 4.9e-18, "HISS": 4e-18, "r²SCAN": 6.2e-20}, "its_range_among_the_hybrids_in_decades": 1.1, "in_HSE06": {"coupling_eV_per_u½Å": 0.0099, "coupling_taken_at": "Hf_Al–O_N(-2)", "Sommerfeld_factor_at_300_K": 0.0077, "coefficient_at_300_K_cm³_per_s": 8.6e-12, "cross_section_cm²": {"150 K": 4.8e-20, "450 K": 1.1e-18}, "its_activation_energy_near_300_K_eV": 0.07}}, "hole_capture": {"reaction": "Hf_Al–O_N(-2) + h⁺ → Hf_Al–O_N(-1)", "centre": "attractive", "energy_released_eV": {"HSE06": 5.15, "DD-r²SCAN": 5.8, "HISS": 5.8, "r²SCAN": 4.63}, "barrier_on_the_curves_eV": {"HSE06": "over 2.5", "DD-r²SCAN": "over 2.5", "HISS": "over 2.5", "r²SCAN": "over 2.5"}, "Marcus's_barrier_eV": {"HSE06": "over 2.5", "DD-r²SCAN": "over 2.5", "HISS": "over 2.5", "r²SCAN": "over 2.5"}, "emitted_light_eV": {"HSE06": 4.28, "DD-r²SCAN": 4.88, "HISS": 4.82, "r²SCAN": 3.78}, "its_width_at_0_K_eV": {"HSE06": 0.49, "DD-r²SCAN": 0.49, "HISS": 0.49, "r²SCAN": 0.48}, "doubts_on_the_cross_section": "In HSE06 the capture releases over three times its relaxation energy, where one vibration gives far too little, and other routes usually take over. An attractive centre often captures much faster through its hydrogen-like states.", "direct_multiphonon_cross_section_at_300_K_cm²": {"HSE06": "under 1e-24", "DD-r²SCAN": "under 1e-24", "HISS": "under 1e-24", "r²SCAN": "under 1e-24"}, "in_HSE06": {"coupling_eV_per_u½Å": 0.0005, "coupling_taken_at": "Hf_Al–O_N(-1)", "Sommerfeld_factor_at_300_K": 32.0}}, "agreement_between_methods": {"the_level_lies": {"in the gap's upper half": "HSE06, DD-r²SCAN, HISS and r²SCAN"}, "the_lower_barrier_on_the_curves_is": {"the electron's": "HSE06, DD-r²SCAN, HISS and r²SCAN"}, "the_electron's_capture_is": {"not inverted": "HSE06, DD-r²SCAN, HISS and r²SCAN"}, "the_hole's_capture_is": {"inverted": "HSE06, DD-r²SCAN, HISS and r²SCAN"}, "range_of_λ_among_the_hybrids_as_percent_of_its_mean": 13}, "atoms_in_HSE06": {"orbital_that_takes_the_carrier": "By Löwdin's projections at x = 0.5 and one k-point, which can make like atoms differ, it has 39% on Hf1 (mostly d), 8% on Al1 (mostly p), 7% on Al2 (mostly p) and 6% on Al3 (mostly p), and 3% on the half of the atoms that is furthest from the defect.", "bonds_and_near_distances_that_change_most_Å_from_-1_to_-2": ["Al4–O1 2.353 → 1.987", "Al2–O1 1.789 → 1.890", "Al4–N9 1.940 → 2.027", "Al1–N5 1.908 → 1.982", "N7–Al2 1.890 → 1.948", "Al1–N6 1.902 → 1.951"], "columns": "atom | place at x = 0, in Å from the defect's middle | move to x = 1, in Å | moments at x = 0 and 1, in μB", "nearest_atoms": ["Hf1 | 1.04 0.16 0.53 | -0.05 0.04 -0.03 | 0.38 0.00", "O1 | -0.66 0.43 -0.59 | 0.02 0.26 -0.13 | 0.05 0.00", "Al1 | -0.41 -0.53 -2.03 | 0.05 -0.10 0.15 | 0.07 0.00", "Al2 | -1.95 0.39 0.66 | 0.11 -0.02 0.06 | 0.04 0.00", "Al3 | -0.31 -2.34 0.72 | -0.03 0.06 -0.12 | 0.06 0.00", "N1 | 2.87 -0.67 0.01 | -0.01 0.00 0.01 | 0.03 0.00", "N2 | 1.21 0.32 2.64 | 0.01 0.01 0.00 | 0.03 0.00", "N3 | 1.17 2.25 0.04 | 0.02 0.03 0.02 | 0.01 0.00", "Al4 | -1.91 2.03 -1.77 | 0.08 -0.10 0.08 | 0.00 0.00", "N4 | -2.04 2.25 0.13 | -0.01 0.02 0.08 | 0.00 0.00", "N5 | -2.03 0.31 -2.60 | 0.03 -0.08 0.01 | 0.00 0.00", "N6 | 1.23 0.33 -2.47 | 0.02 -0.02 0.00 | 0.01 0.00", "N7 | -3.46 -0.56 0.03 | 0.04 0.01 0.01 | 0.00 0.00", "N8 | -1.97 0.34 2.57 | -0.06 0.03 0.09 | 0.03 0.00", "N9 | -3.47 2.99 -2.41 | 0.03 -0.04 0.02 | 0.00 0.00"]}, "curves_in_HSE06": {"columns": "x | Q in u½Å | the cell's energy in eV above its own minimum, of Hf_Al–O_N(-1) | of Hf_Al–O_N(-2). Brackets mark a point that the curve leaves out, as one charge's electrons are changing their state there or before it, and a dash one that wasn't obtained.", "points": ["-1.96 | -4.93 | 2.608 | –", "-1.48 | -3.72 | 1.421 | (3.136)", "-1.00 | -2.52 | 0.620 | (2.211)", "-0.48 | -1.21 | 0.138 | 1.381", "0.00 | 0.00 | 0.000 | 0.734", "0.25 | 0.63 | 0.037 | 0.451", "0.50 | 1.26 | 0.153 | 0.220", "0.75 | 1.89 | 0.359 | 0.061", "1.00 | 2.51 | 0.675 | 0.000", "1.39 | 3.49 | 1.457 | 0.188", "1.68 | 4.22 | 2.342 | 0.639", "1.96 | 4.93 | 3.561 | 1.441", "2.24 | 5.62 | 5.149 | 2.647"]}, "host_crystal": {"primitive_cell_Å": ["3.1071 0.0000 0.0000", "-1.5536 2.6908 0.0000", "0.0000 0.0000 4.9789"], "supercell_matrix": [[-4, 0, 0], [1, -2, 2], [2, 5, 0]], "nearest_image_Å": 12.4, "means_over_directions_in_r²SCAN": {"optical_permittivity": 4.24, "static_permittivity": 8.23, "mean_longitudinal_optical_phonon_meV": 113}, "masses_of_one_band_and_valley_in_HSE06": {"electron": {"density_of_states": 0.3, "harmonic_mean": 0.3}, "hole": {"density_of_states": 1.6, "harmonic_mean": 0.64}}}, "notes_on_the_results": {"notes_with_values_in_HSE06_unless_they_name_another_method": ["This Hf_Al–O_N(-1) lies 0.09 eV above the lowest that was found at that charge, and so is metastable. The level between the two charges' lowest states is at 5.24 eV from the valence band's edge.", "In Hf_Al–O_N(-1), O has left its site.", "In Hf_Al–O_N(-2), O has left its site."]}, "run_times": ["HSE06 relaxation and search for lower electronic states in our DFT code, 4 runs (160 atoms): 21 to 28 s each on one H100.", "HSE06 in our DFT code: both charges' relaxations, the points of both curves, and the searches for lower electronic states (160 atoms): 194 s on one H100.", "HSE06 relaxation of the perfect supercell, and band edges in the primitive cell, in our DFT code (160 atoms): 10 s on one H200.", "HSE06 electron–phonon couplings with the band edges in our DFT code (160 atoms): 97 s on one H100.", "DD-r²SCAN in our DFT code: both charges' relaxations, the points of both curves, and the searches for lower electronic states (160 atoms): 203 s on one H100.", "DD-r²SCAN relaxation of the perfect supercell, and band edges in the primitive cell, in our DFT code (160 atoms): 15 s on one H200.", "HISS in our DFT code: both charges' relaxations, the points of both curves, and the searches for lower electronic states (160 atoms): 239 s on one H100.", "HISS relaxation of the perfect supercell, and band edges in the primitive cell, in our DFT code (160 atoms): 26 s on one H200.", "r²SCAN in our DFT code: both charges' relaxations, the points of both curves, and the searches for lower electronic states (160 atoms): 645 s on 32 vCPUs (Intel Xeon 6975P-C).", "r²SCAN relaxation of the perfect supercell, and band edges in the primitive cell, in our DFT code (160 atoms): 20 s on one H200."]}